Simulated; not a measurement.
{"formula": "LaPO4", "space_group": "P2_1/c", "property": "relaxed structure and ground state", "method": {"name": "PBEsol", "program": "dft", "in_general": "The crystal is relaxed with density functional theory in a plane-wave PAW code, using PBEsol, a GGA functional, with spin. DFT starts from a learned potential's guess (PET-MAD or PET-OMat) where that lies near the starting structure, and from the starting structure too where the guess goes far. A few collinear magnetic orders are tried wherever a moment survives, and the relaxation keeps the starting symmetry unless such an order lowers it. All this is at 0 K, for perfectly ordered crystals, without zero-point energy, spin–orbit coupling, a Hubbard U or long-range dispersion forces."}, "values": {"volume_Å3_per_atom": 12.66, "density_g_per_cm3": 5.11, "formation_energy_eV_per_atom": -3.109, "band_gap_eV": 4.83, "least_direct_gap_eV": 4.83, "magnetic_order": "none"}, "structure": {"cell": {"a": 6.466, "b": 7.065, "c": 8.243, "beta": 126.23}, "sites": [["La", "4e", 0.182, 0.1595, 0.2829], ["P", "4e", 0.3075, 0.6636, 0.1952], ["O", "4e", 0.1143, 0.6685, 0.6183], ["O", "4e", 0.1939, 0.5061, 0.251], ["O", "4e", 0.3313, 0.607, 0.0253], ["O", "4e", 0.4162, 0.2153, 0.1278]], "relaxed_in": "PBEsol", "starting_structure": "a measured one from the Crystallography Open Database", "before_relaxation": {"space_group": "P2_1/c", "cell": {"a": 6.503, "b": 7.071, "c": 8.28, "beta": 126.59}, "sites": [["La", "4e", 0.1809, 0.1603, 0.2815], ["P", "4e", 0.3074, 0.6639, 0.1953], ["O", "4e", 0.1165, 0.6685, 0.6201], ["O", "4e", 0.1974, 0.5077, 0.2497], ["O", "4e", 0.327, 0.6071, 0.0252], ["O", "4e", 0.4176, 0.2168, 0.1277]]}}, "measured": ["Measured at an unlisted temperature: a = 6.503 Å, b = 7.071 Å, c = 8.280 Å and β = 126.59° (Ni et al., American Mineralogist 80, 21, 1995; COD 9001647). The relaxed volume is 0.6% smaller. In the measured cell, the relaxed fractional coordinates put every atom within 0.04 Å of its measured place."], "notes_on_the_results": {"notes": ["Relaxed LaPO₄: space group P2_1/c, 24 atoms in the primitive cell, 12.66 Å³ per atom, 5.11 g/cm³", "Neighbours: La has 9 O at 2.46 to 2.77 Å [1 more O at 3.20 Å]. P has 4 O (1 at 1.54, 2 at 1.55 and 1 at 1.56 Å). O1 has 1 P at 1.56 Å and 3 La (1 at 2.59, 1 at 2.67 and 1 at 2.77 Å). O2 has 1 P at 1.55 Å and 2 La at 2.47 and 2.52 Å. O3 has 1 P at 1.55 Å and 2 La at 2.49 and 2.58 Å. O4 has 1 P at 1.54 Å and 2 La at 2.46 and 2.52 Å.", "Formation energy: −3.109 eV per atom, from double hcp La (space group P6_3/mmc), black P (space group Cmce; measured enthalpies start from red P or else from white P, which lies higher) and O₂ molecules.", "Magnetism: no moments survive from a start with parallel spins.", "Band gap (PBEsol): 4.83 eV, direct, at the zone-boundary point k = (0.5, 0, 0). The conduction bands are as low at a point near k = (0.34, 0, −0.34), to within 0.01 eV. Here k is in the reciprocal axes of the conventional cell."]}, "run_times": {"this_calculation": ["PBEsol single point, 2 runs (24 atoms): 19 s (126 k-points) and 21 s (36 k-points, spin-polarised) on 4 vCPUs (Intel Xeon).", "PBEsol relaxation (24 atoms, 36 k-points, 8 steps): 42 s on 16 vCPUs (Intel Xeon).", "PBEsol single point with band energies (24 atoms, 36 k-points, bands at 90 k-points): 12 s on 16 vCPUs (Intel Xeon).", "PBEsol single point with band energies, 2 runs (24 atoms, 36 k-points): 11 s (bands at 10 k-points) and 15 s (bands at 26 k-points) on 4 vCPUs (Intel Xeon).", "Together these used 19 vCPU-minutes."]}}